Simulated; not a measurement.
{"material": "amorphous Al₀.₆Hf₀.₄O₁.₇ on 4H-SiC", "family": "amorphous insulators on GaN and silicon carbide", "design": {"channel": "4H-SiC", "host": "Al", "guest": "Hf", "share": 0.4, "nitrogen": 0}, "what": "one periodic stack of amorphous Al₀.₆Hf₀.₄O₁.₇ and 4H-SiC(0001), with two interfaces", "formula": "Al24Hf16C120H24O80Si120", "method": "Quenched from the melt with the learned potential PET-MAD, and partly relaxed in r²SCAN with the channel's inner planes held. The barriers use this stack's line-up, HSE06 edges for the channel, and dielectric-dependent PBE0 edges for the vibrating glass. The channel is two mirrored halves, whose backs are capped with hydrogen and face each other across a gap.", "check_against_measurements": {"summary": "Barriers for holes were compared with 18 photoemission values from three groups, mostly of simple oxides on GaN. A change of insulator within one group's values was 0.63 eV off, against 1.03 eV for predicting no change, but among the metal oxides alone it was hardly better than predicting no change. Barriers for electrons failed the same check (1.6 eV off, no better than no change), and oxynitrides, the interface's own dipole and the other properties are unchecked.", "properties": {"barrier for holes": {"bar": "missed, with an error in a change of 0.63 eV, where 0.5 was allowed and predicting no change gives 1.03", "least_change_taken_as_resolved": "0.65 eV"}}, "failed": {"barrier for electrons": "an error in a change of 1.63 eV, against a bar of 0.50 and 1.60 for predicting no change"}}, "known_limit": "Against 12 measured cases on GaN and SiC, ten of this method's conduction edges were within about 0.8 eV, as often high as low. MgO's was about 3 eV too low, and that of an oxide of Al and Ti 1.5 eV too high. So a change in the barrier for electrons between insulators was no better than predicting none.", "caveats": ["By our own rule, a cell is partly crystallised if its cations' strongest Bragg peak is over half a perfect crystal's. Glassy ones have 0.15 to 0.4 of it, and some lie between.", "The hybrid's gaps of these glasses can miss those of real films by about 2 eV either way. Silica's is 9.9 eV against a measured 8.9 (Afanas'ev and Stesmans, 2000), and MgO's barriers on GaN are 2.3 eV for holes and 0.1 for electrons, against a measured 1.2 and 2.8 (Supardan and colleagues, 2019)."], "against_photoemission": "This very pair wasn't compared. In the check's Al₂Hf₂O₇ on 4H-SiC, the insulator's conduction edge over the channel's valence edge is 0.24 eV below one group's measured value, and the barrier for holes is 1.01 eV above one group's measured value. This design may miss by another amount.", "quench_ps": 13.8, "partly_crystallised": false, "strongest_bragg_peak_of_the_cations": 0.276, "barriers_ev": {"electrons": 0.963, "holes": 2.715}, "r2scan_gap_at_one_k_point_ev": 2.713, "largest_force_left_ev_angstrom": 0.082, "structure_from_learned_potential": {"lattice_angstrom": [[9.228, 5.328, 0.0], [-9.228, 5.328, 0.0], [0.0, 0.0, 44.913]], "sites_fractional": [["Si", 0.0045, 0.5082, 0.6111], ["Si", 0.1697, 0.8381, 0.6094], ["Si", 0.0038, 0.0037, 0.6105], ["Si", 0.164, 0.3356, 0.6102], ["Si", 0.3347, 0.6726, 0.6099], ["Si", 0.3334, 0.1737, 0.6111], ["Si", 0.5012, 0.5047, 0.6108], ["Si", 0.6693, 0.8391, 0.6098], ["Si", 0.5046, 0.0103, 0.6111], ["Si", 0.674, 0.3421, 0.6105], ["Si", 0.8376, 0.6717, 0.6099], ["Si", 0.8337, 0.1713, 0.6115], ["C", 0.1699, 0.6715, 0.5961], ["C", 0.3355, 0.0065, 0.5971], ["C", 0.1671, 0.1707, 0.5958], ["C", 0.3333, 0.5038, 0.5968], ["C", 0.5011, 0.8395, 0.5965], ["C", 0.5031, 0.3382, 0.5975], ["C", 0.6695, 0.6704, 0.5964], ["C", 0.8371, 0.0054, 0.5972], ["C", 0.6699, 0.1735, 0.596], ["C", 0.8383, 0.5066, 0.596], ["C", 0.0026, 0.8377, 0.5959], ["C", 0.9997, 0.3388, 0.597], ["Si", 0.1672, 0.6671, 0.554], ["Si", 0.3339, 0.0014, 0.5546], ["Si", 0.1665, 0.1671, 0.5541], ["Si", 0.3332, 0.5006, 0.5544], ["Si", 0.4999, 0.8345, 0.5544], ["Si", 0.5005, 0.334, 0.5547], ["Si", 0.6671, 0.667, 0.5543], ["Si", 0.8341, 0.0012, 0.5546], ["Si", 0.6673, 0.1678, 0.5543], ["Si", 0.8342, 0.5008, 0.5541], ["Si", 0.0002, 0.8341, 0.554], ["Si", 0.9995, 0.3342, 0.5546], ["C", 0.1667, 0.5, 0.5402], ["C", 0.3333, 0.8333, 0.5402], ["C", 0.1667, 1.0, 0.5402], ["C", 0.3333, 0.3333, 0.5402], ["C", 0.5, 0.6667, 0.5402], ["C", 0.5, 0.1667, 0.5402], ["C", 0.6667, 0.5, 0.5402], ["C", 0.8333, 0.8333, 0.5402], ["C", 0.6667, 1.0, 0.5402], ["C", 0.8333, 0.3333, 0.5402], ["C", 0.0, 0.6667, 0.5402], ["C", 0.0, 0.1667, 0.5402], ["Si", 0.1667, 0.5, 0.498], ["Si", 0.3333, 0.8333, 0.498], ["Si", 0.1667, 1.0, 0.498], ["Si", 0.3333, 0.3333, 0.498], ["Si", 0.5, 0.6667, 0.498], ["Si", 0.5, 0.1667, 0.498], ["Si", 0.6667, 0.5, 0.498], ["Si", 0.8333, 0.8333, 0.498], ["Si", 0.6667, 1.0, 0.498], ["Si", 0.8333, 0.3333, 0.498], ["Si", 0.0, 0.6667, 0.498], ["Si", 0.0, 0.1667, 0.498], ["C", 0.1667, 0.6667, 0.484], ["C", 0.3333, 0.0, 0.484], ["C", 0.1667, 0.1667, 0.484], ["C", 0.3333, 0.5, 0.484], ["C", 0.5, 0.8333, 0.484], ["C", 0.5, 0.3333, 0.484], ["C", 0.6667, 0.6667, 0.484], ["C", 0.8333, 0.0, 0.484], ["C", 0.6667, 0.1667, 0.484], ["C", 0.8333, 0.5, 0.484], ["C", 0.0, 0.8333, 0.484], ["C", 0.0, 0.3333, 0.484], ["Si", 0.1667, 0.6667, 0.442], ["Si", 0.3333, 0.0, 0.442], ["Si", 0.1667, 0.1667, 0.442], ["Si", 0.3333, 0.5, 0.442], ["Si", 0.5, 0.8333, 0.442], ["Si", 0.5, 0.3333, 0.442], ["Si", 0.6667, 0.6667, 0.442], ["Si", 0.8333, 0.0, 0.442], ["Si", 0.6667, 0.1667, 0.442], ["Si", 0.8333, 0.5, 0.442], ["Si", 0.0, 0.8333, 0.442], ["Si", 0.0, 0.3333, 0.442], ["C", 1.0, 0.5, 0.4281], ["C", 0.1667, 0.8333, 0.4281], ["C", 0.0, 0.0, 0.4281], ["C", 0.1667, 0.3333, 0.4281], ["C", 0.3333, 0.6667, 0.4281], ["C", 0.3333, 0.1667, 0.4281], ["C", 0.5, 0.5, 0.4281], ["C", 0.6667, 0.8333, 0.4281], ["C", 0.5, 1.0, 0.4281], ["C", 0.6667, 0.3333, 0.4281], ["C", 0.8333, 0.6667, 0.4281], ["C", 0.8333, 0.1667, 0.4281], ["Si", 1.0, 0.5, 0.3859], ["Si", 0.1667, 0.8333, 0.3859], ["Si", 0.0, 0.0, 0.3859], ["Si", 0.1667, 0.3333, 0.3859], ["Si", 0.3333, 0.6667, 0.3859], ["Si", 0.3333, 0.1667, 0.3859], ["Si", 0.5, 0.5, 0.3859], ["Si", 0.6667, 0.8333, 0.3859], ["Si", 0.5, 1.0, 0.3859], ["Si", 0.6667, 0.3333, 0.3859], ["Si", 0.8333, 0.6667, 0.3859], ["Si", 0.8333, 0.1667, 0.3859], ["C", 0.1667, 0.6667, 0.3719], ["C", 0.3333, 0.0, 0.3719], ["C", 0.1667, 0.1667, 0.3719], ["C", 0.3333, 0.5, 0.3719], ["C", 0.5, 0.8333, 0.3719], ["C", 0.5, 0.3333, 0.3719], ["C", 0.6667, 0.6667, 0.3719], ["C", 0.8333, 0.0, 0.3719], ["C", 0.6667, 0.1667, 0.3719], ["C", 0.8333, 0.5, 0.3719], ["C", 0.0, 0.8333, 0.3719], ["C", 0.0, 0.3333, 0.3719], ["H", 0.1667, 0.6667, 0.3481], ["H", 0.3333, 0.0, 0.3481], ["H", 0.1667, 0.1667, 0.3481], ["H", 0.3333, 0.5, 0.3481], ["H", 0.5, 0.8333, 0.3481], ["H", 0.5, 0.3333, 0.3481], ["H", 0.6667, 0.6667, 0.3481], ["H", 0.8333, 0.0, 0.3481], ["H", 0.6667, 0.1667, 0.3481], ["H", 0.8333, 0.5, 0.3481], ["H", 0.0, 0.8333, 0.3481], ["H", 0.0, 0.3333, 0.3481], ["Si", 0.9951, 0.4955, 0.9986], ["Si", 0.1681, 0.8342, 0.0009], ["Si", 0.995, 0.9942, 0.0015], ["Si", 0.1658, 0.3294, 0.0005], ["Si", 0.3293, 0.6596, 0.9991], ["Si", 0.3317, 0.1635, 0.0007], ["Si", 0.4988, 0.4962, 0.9996], ["Si", 0.6608, 0.8305, 0.0004], ["Si", 0.4999, 0.9977, 0.9994], ["Si", 0.6634, 0.3329, 0.9986], ["Si", 0.8348, 0.6674, 0.0004], ["Si", 0.8323, 0.1665, 0.9995], ["C", 0.1634, 0.6628, 0.0128], ["C", 0.3354, 0.9996, 0.0143], ["C", 0.1632, 0.1617, 0.014], ["C", 0.3321, 0.4959, 0.014], ["C", 0.4952, 0.8291, 0.0136], ["C", 0.4981, 0.3304, 0.0142], ["C", 0.666, 0.6656, 0.0134], ["C", 0.8295, 0.9983, 0.014], ["C", 0.6663, 0.167, 0.013], ["C", 0.8308, 0.4986, 0.0131], ["C", 0.9995, 0.8316, 0.0149], ["C", 0.999, 0.3316, 0.0135], ["Si", 0.166, 0.6656, 0.0555], ["Si", 0.3343, 0.0002, 0.0562], ["Si", 0.1662, 0.1659, 0.0562], ["Si", 0.3332, 0.4993, 0.0559], ["Si", 0.4989, 0.8325, 0.0558], ["Si", 0.4999, 0.3328, 0.056], ["Si", 0.6665, 0.6664, 0.0559], ["Si", 0.8325, 0.0, 0.0562], ["Si", 0.6666, 0.167, 0.0556], ["Si", 0.8328, 0.4997, 0.0557], ["Si", 0.9998, 0.8329, 0.0566], ["Si", 0.9997, 0.3333, 0.0558], ["C", 0.1667, 0.5, 0.07], ["C", 0.3333, 0.8333, 0.07], ["C", 0.1667, 1.0, 0.07], ["C", 0.3333, 0.3333, 0.07], ["C", 0.5, 0.6667, 0.07], ["C", 0.5, 0.1667, 0.07], ["C", 0.6667, 0.5, 0.07], ["C", 0.8333, 0.8333, 0.07], ["C", 0.6667, 1.0, 0.07], ["C", 0.8333, 0.3333, 0.07], ["C", 0.0, 0.6667, 0.07], ["C", 0.0, 0.1667, 0.07], ["Si", 0.1667, 0.5, 0.1121], ["Si", 0.3333, 0.8333, 0.1121], ["Si", 0.1667, 1.0, 0.1121], ["Si", 0.3333, 0.3333, 0.1121], ["Si", 0.5, 0.6667, 0.1121], ["Si", 0.5, 0.1667, 0.1121], ["Si", 0.6667, 0.5, 0.1121], ["Si", 0.8333, 0.8333, 0.1121], ["Si", 0.6667, 1.0, 0.1121], ["Si", 0.8333, 0.3333, 0.1121], ["Si", 0.0, 0.6667, 0.1121], ["Si", 0.0, 0.1667, 0.1121], ["C", 0.1667, 0.6667, 0.1262], ["C", 0.3333, 0.0, 0.1262], ["C", 0.1667, 0.1667, 0.1262], ["C", 0.3333, 0.5, 0.1262], ["C", 0.5, 0.8333, 0.1262], ["C", 0.5, 0.3333, 0.1262], ["C", 0.6667, 0.6667, 0.1262], ["C", 0.8333, 0.0, 0.1262], ["C", 0.6667, 0.1667, 0.1262], ["C", 0.8333, 0.5, 0.1262], ["C", 0.0, 0.8333, 0.1262], ["C", 0.0, 0.3333, 0.1262], ["Si", 0.1667, 0.6667, 0.1682], ["Si", 0.3333, 0.0, 0.1682], ["Si", 0.1667, 0.1667, 0.1682], ["Si", 0.3333, 0.5, 0.1682], ["Si", 0.5, 0.8333, 0.1682], ["Si", 0.5, 0.3333, 0.1682], ["Si", 0.6667, 0.6667, 0.1682], ["Si", 0.8333, 0.0, 0.1682], ["Si", 0.6667, 0.1667, 0.1682], ["Si", 0.8333, 0.5, 0.1682], ["Si", 0.0, 0.8333, 0.1682], ["Si", 0.0, 0.3333, 0.1682], ["C", 1.0, 0.5, 0.1821], ["C", 0.1667, 0.8333, 0.1821], ["C", 0.0, 0.0, 0.1821], ["C", 0.1667, 0.3333, 0.1821], ["C", 0.3333, 0.6667, 0.1821], ["C", 0.3333, 0.1667, 0.1821], ["C", 0.5, 0.5, 0.1821], ["C", 0.6667, 0.8333, 0.1821], ["C", 0.5, 1.0, 0.1821], ["C", 0.6667, 0.3333, 0.1821], ["C", 0.8333, 0.6667, 0.1821], ["C", 0.8333, 0.1667, 0.1821], ["Si", 1.0, 0.5, 0.2242], ["Si", 0.1667, 0.8333, 0.2242], ["Si", 0.0, 0.0, 0.2242], ["Si", 0.1667, 0.3333, 0.2242], ["Si", 0.3333, 0.6667, 0.2242], ["Si", 0.3333, 0.1667, 0.2242], ["Si", 0.5, 0.5, 0.2242], ["Si", 0.6667, 0.8333, 0.2242], ["Si", 0.5, 1.0, 0.2242], ["Si", 0.6667, 0.3333, 0.2242], ["Si", 0.8333, 0.6667, 0.2242], ["Si", 0.8333, 0.1667, 0.2242], ["C", 0.1667, 0.6667, 0.2383], ["C", 0.3333, 0.0, 0.2383], ["C", 0.1667, 0.1667, 0.2383], ["C", 0.3333, 0.5, 0.2383], ["C", 0.5, 0.8333, 0.2383], ["C", 0.5, 0.3333, 0.2383], ["C", 0.6667, 0.6667, 0.2383], ["C", 0.8333, 0.0, 0.2383], ["C", 0.6667, 0.1667, 0.2383], ["C", 0.8333, 0.5, 0.2383], ["C", 0.0, 0.8333, 0.2383], ["C", 0.0, 0.3333, 0.2383], ["H", 0.1667, 0.6667, 0.2621], ["H", 0.3333, 0.0, 0.2621], ["H", 0.1667, 0.1667, 0.2621], ["H", 0.3333, 0.5, 0.2621], ["H", 0.5, 0.8333, 0.2621], ["H", 0.5, 0.3333, 0.2621], ["H", 0.6667, 0.6667, 0.2621], ["H", 0.8333, 0.0, 0.2621], ["H", 0.6667, 0.1667, 0.2621], ["H", 0.8333, 0.5, 0.2621], ["H", 0.0, 0.8333, 0.2621], ["H", 0.0, 0.3333, 0.2621], ["O", 0.2337, 0.4027, 0.858], ["Al", 0.7715, 0.8322, 0.7808], ["O", 0.3272, 0.3602, 0.7004], ["Al", 0.319, 0.1403, 0.8304], ["O", 0.0543, 0.1214, 0.7175], ["O", 0.8878, 0.8351, 0.6985], ["O", 0.8732, 0.516, 0.8084], ["O", 0.3392, 0.8707, 0.6944], ["O", 0.6829, 0.5319, 0.6961], ["O", 0.8344, 0.6566, 0.8532], ["O", 0.6492, 0.0589, 0.7122], ["O", 0.1733, 0.8528, 0.9654], ["O", 0.4374, 0.3089, 0.849], ["O", 0.4179, 0.1141, 0.9144], ["Al", 0.9738, 0.7029, 0.8245], ["O", 0.1613, 0.318, 0.9637], ["O", 0.136, 0.0979, 0.9139], ["Hf", 0.178, 0.1952, 0.674], ["O", 0.2776, 0.7769, 0.7583], ["Al", 0.0387, 0.949, 0.7203], ["O", 0.6637, 0.8351, 0.9634], ["O", 0.865, 0.7485, 0.7977], ["O", 0.728, 0.2107, 0.9131], ["O", 0.6072, 0.4172, 0.7949], ["O", 0.2306, 0.6279, 0.9024], ["Hf", 0.7887, 0.2765, 0.8134], ["Al", 0.0906, 0.6521, 0.891], ["O", 0.0232, 0.6914, 0.6914], ["O", 0.3968, 0.8059, 0.8264], ["Hf", 0.4236, 0.7135, 0.7873], ["O", 0.8222, 0.1689, 0.6476], ["O", 0.7284, 0.7018, 0.7496], ["Al", 0.8472, 0.5199, 0.6698], ["O", 0.5006, 0.4862, 0.9636], ["O", 0.7056, 0.3307, 0.8495], ["O", 0.1686, 0.1524, 0.8223], ["Hf", 0.6046, 0.8992, 0.8481], ["O", 0.3555, 0.0247, 0.8538], ["O", 0.3648, 0.0549, 0.7417], ["Al", 0.18, 0.6876, 0.6704], ["O", 0.5667, 0.5803, 0.864], ["O", 0.4958, 0.52, 0.647], ["O", 0.6542, 0.8278, 0.6456], ["O", 0.174, 0.3033, 0.7645], ["O", 0.3209, 0.1855, 0.6472], ["O", 0.4674, 0.371, 0.7428], ["Hf", 0.7957, 0.5657, 0.7696], ["Al", 0.3925, 0.425, 0.8722], ["Al", 0.3235, 0.4114, 0.7408], ["O", 0.5116, 0.9948, 0.9631], ["O", 0.016, 0.5342, 0.6478], ["Al", 0.9095, 0.6613, 0.9281], ["O", 0.2054, 0.6195, 0.7069], ["O", 0.562, 0.8743, 0.7555], ["O", 0.9182, 0.5219, 0.9087], ["O", 0.5535, 0.7125, 0.6984], ["O", 0.3232, 0.6379, 0.9632], ["O", 0.5989, 0.3677, 0.8981], ["Al", 0.7079, 0.0613, 0.75], ["O", 0.1607, 0.825, 0.646], ["Hf", 0.4229, 0.7749, 0.7209], ["O", 0.1056, 0.7067, 0.8537], ["Hf", 0.4931, 0.3317, 0.9354], ["Al", 0.011, 0.8341, 0.6672], ["O", 0.0881, 0.8561, 0.7459], ["Hf", 0.5671, 0.1721, 0.8803], ["O", 0.821, 0.9839, 0.9211], ["O", 0.1509, 0.8369, 0.8067], ["O", 0.7579, 0.8793, 0.8643], ["O", 0.1484, 0.319, 0.6464], ["O", 0.9662, 0.5608, 0.7475], ["O", 0.6569, 0.1531, 0.7793], ["Al", 0.2652, 0.8491, 0.8371], ["Al", 0.7442, 0.7214, 0.8758], ["O", 0.8353, 0.1679, 0.9622], ["Hf", 0.6758, 0.1739, 0.6748], ["Al", 0.8835, 0.3648, 0.9309], ["Al", 0.8089, 0.8359, 0.9441], ["O", 0.3518, 0.5234, 0.8037], ["O", 0.6869, 0.1021, 0.8408], ["Al", 0.2447, 0.9249, 0.7715], ["O", 0.6295, 0.8048, 0.8061], ["O", 0.0803, 0.7928, 0.9116], ["Al", 0.7129, 0.7016, 0.7094], ["O", 0.8467, 0.6909, 0.9633], ["O", 0.0184, 0.9948, 0.6474], ["Hf", 0.1779, 0.3382, 0.817], ["O", 0.8533, 0.0099, 0.7644], ["O", 0.5026, 0.2119, 0.6942], ["O", 0.5502, 0.9575, 0.8905], ["O", 0.9771, 0.4827, 0.9623], ["Hf", 0.2459, 0.4978, 0.9297], ["O", 0.3653, 0.097, 0.7953], ["O", 0.3361, 0.6758, 0.6484], ["Hf", 0.0123, 0.1549, 0.934], ["Al", 0.1157, 0.7012, 0.7286], ["Hf", 0.6487, 0.0112, 0.9312], ["Al", 0.505, 0.6777, 0.6604], ["Hf", 0.2222, 0.9893, 0.9311], ["O", 0.7013, 0.3622, 0.6469], ["Al", 0.0051, 0.1784, 0.75], ["O", 0.7911, 0.7202, 0.9132], ["O", 0.1745, 0.9989, 0.692], ["O", 0.8587, 0.6755, 0.647], ["Hf", 0.6505, 0.4728, 0.8381], ["O", 0.8353, 0.3763, 0.6933], ["O", 0.5179, 0.0344, 0.647], ["Al", 0.8676, 0.3863, 0.7307], ["O", 0.3697, 0.4188, 0.9117], ["O", 0.3837, 0.5959, 0.7469], ["O", 0.8871, 0.2446, 0.7442], ["O", 0.7105, 0.3726, 0.7466], ["Al", 0.5099, 0.3775, 0.7025], ["O", 0.6572, 0.3391, 0.9618], ["O", 0.3294, 0.1631, 0.9638], ["O", 0.976, 0.2979, 0.8123], ["Al", 0.3538, 0.037, 0.702], ["O", 0.9782, 0.9806, 0.9643], ["O", 0.0313, 0.3392, 0.9178], ["Hf", 0.5138, 0.2318, 0.7648]]}, "structure_after_r2scan": {"lattice_angstrom": [[9.228, 5.328, 0.0], [-9.228, 5.328, 0.0], [0.0, 0.0, 44.913]], "sites_fractional": [["Si", 0.0039, 0.5051, 0.6108], ["Si", 0.1688, 0.8352, 0.6093], ["Si", 0.0024, 0.0003, 0.6104], ["Si", 0.1636, 0.3329, 0.6101], ["Si", 0.3339, 0.6699, 0.6097], ["Si", 0.3327, 0.1709, 0.6111], ["Si", 0.5002, 0.5022, 0.6106], ["Si", 0.6679, 0.8361, 0.6099], ["Si", 0.5034, 0.0075, 0.6109], ["Si", 0.673, 0.3391, 0.6104], ["Si", 0.8363, 0.6685, 0.6097], ["Si", 0.833, 0.1683, 0.6113], ["C", 0.1692, 0.6691, 0.5959], ["C", 0.3344, 0.0039, 0.5971], ["C", 0.1664, 0.1681, 0.5959], ["C", 0.3324, 0.5013, 0.5967], ["C", 0.5005, 0.8374, 0.5965], ["C", 0.5025, 0.3359, 0.5976], ["C", 0.6689, 0.6681, 0.5963], ["C", 0.836, 0.0025, 0.5972], ["C", 0.6692, 0.1709, 0.596], ["C", 0.8373, 0.5037, 0.596], ["C", 0.0017, 0.8349, 0.5959], ["C", 0.9993, 0.3361, 0.597], ["Si", 0.1672, 0.6667, 0.554], ["Si", 0.3336, 0.0009, 0.5546], ["Si", 0.1664, 0.1666, 0.5542], ["Si", 0.3329, 0.5001, 0.5544], ["Si", 0.4998, 0.8342, 0.5544], ["Si", 0.5004, 0.3336, 0.5547], ["Si", 0.6672, 0.6666, 0.5543], ["Si", 0.834, 0.0006, 0.5546], ["Si", 0.6672, 0.1674, 0.5543], ["Si", 0.834, 0.5003, 0.5541], ["Si", 0.0001, 0.8336, 0.554], ["Si", 0.9994, 0.3337, 0.5546], ["C", 0.1667, 0.5, 0.5402], ["C", 0.3333, 0.8333, 0.5402], ["C", 0.1667, 1.0, 0.5402], ["C", 0.3333, 0.3333, 0.5402], ["C", 0.5, 0.6667, 0.5402], ["C", 0.5, 0.1667, 0.5402], ["C", 0.6667, 0.5, 0.5402], ["C", 0.8333, 0.8333, 0.5402], ["C", 0.6667, 1.0, 0.5402], ["C", 0.8333, 0.3333, 0.5402], ["C", 0.0, 0.6667, 0.5402], ["C", 0.0, 0.1667, 0.5402], ["Si", 0.1667, 0.5, 0.498], ["Si", 0.3333, 0.8333, 0.498], ["Si", 0.1667, 1.0, 0.498], ["Si", 0.3333, 0.3333, 0.498], ["Si", 0.5, 0.6667, 0.498], ["Si", 0.5, 0.1667, 0.498], ["Si", 0.6667, 0.5, 0.498], ["Si", 0.8333, 0.8333, 0.498], ["Si", 0.6667, 1.0, 0.498], ["Si", 0.8333, 0.3333, 0.498], ["Si", 0.0, 0.6667, 0.498], ["Si", 0.0, 0.1667, 0.498], ["C", 0.1667, 0.6667, 0.484], ["C", 0.3333, 0.0, 0.484], ["C", 0.1667, 0.1667, 0.484], ["C", 0.3333, 0.5, 0.484], ["C", 0.5, 0.8333, 0.484], ["C", 0.5, 0.3333, 0.484], ["C", 0.6667, 0.6667, 0.484], ["C", 0.8333, 0.0, 0.484], ["C", 0.6667, 0.1667, 0.484], ["C", 0.8333, 0.5, 0.484], ["C", 0.0, 0.8333, 0.484], ["C", 0.0, 0.3333, 0.484], ["Si", 0.1667, 0.6667, 0.442], ["Si", 0.3333, 0.0, 0.442], ["Si", 0.1667, 0.1667, 0.442], ["Si", 0.3333, 0.5, 0.442], ["Si", 0.5, 0.8333, 0.442], ["Si", 0.5, 0.3333, 0.442], ["Si", 0.6667, 0.6667, 0.442], ["Si", 0.8333, 0.0, 0.442], ["Si", 0.6667, 0.1667, 0.442], ["Si", 0.8333, 0.5, 0.442], ["Si", 0.0, 0.8333, 0.442], ["Si", 0.0, 0.3333, 0.442], ["C", 1.0, 0.5, 0.4281], ["C", 0.1667, 0.8333, 0.4281], ["C", 0.0, 0.0, 0.4281], ["C", 0.1667, 0.3333, 0.4281], ["C", 0.3333, 0.6667, 0.4281], ["C", 0.3333, 0.1667, 0.4281], ["C", 0.5, 0.5, 0.4281], ["C", 0.6667, 0.8333, 0.4281], ["C", 0.5, 1.0, 0.4281], ["C", 0.6667, 0.3333, 0.4281], ["C", 0.8333, 0.6667, 0.4281], ["C", 0.8333, 0.1667, 0.4281], ["Si", 1.0, 0.5, 0.3859], ["Si", 0.1667, 0.8333, 0.3859], ["Si", 0.0, 0.0, 0.3859], ["Si", 0.1667, 0.3333, 0.3859], ["Si", 0.3333, 0.6667, 0.3859], ["Si", 0.3333, 0.1667, 0.3859], ["Si", 0.5, 0.5, 0.3859], ["Si", 0.6667, 0.8333, 0.3859], ["Si", 0.5, 1.0, 0.3859], ["Si", 0.6667, 0.3333, 0.3859], ["Si", 0.8333, 0.6667, 0.3859], ["Si", 0.8333, 0.1667, 0.3859], ["C", 0.1667, 0.6667, 0.3719], ["C", 0.3333, 0.0, 0.3719], ["C", 0.1667, 0.1667, 0.3719], ["C", 0.3333, 0.5, 0.3719], ["C", 0.5, 0.8333, 0.3719], ["C", 0.5, 0.3333, 0.3719], ["C", 0.6667, 0.6667, 0.3719], ["C", 0.8333, 0.0, 0.3719], ["C", 0.6667, 0.1667, 0.3719], ["C", 0.8333, 0.5, 0.3719], ["C", 0.0, 0.8333, 0.3719], ["C", 0.0, 0.3333, 0.3719], ["H", 0.1667, 0.6667, 0.3481], ["H", 0.3333, 0.0, 0.3481], ["H", 0.1667, 0.1667, 0.3481], ["H", 0.3333, 0.5, 0.3481], ["H", 0.5, 0.8333, 0.3481], ["H", 0.5, 0.3333, 0.3481], ["H", 0.6667, 0.6667, 0.3481], ["H", 0.8333, 0.0, 0.3481], ["H", 0.6667, 0.1667, 0.3481], ["H", 0.8333, 0.5, 0.3481], ["H", 0.0, 0.8333, 0.3481], ["H", 0.0, 0.3333, 0.3481], ["Si", 0.9955, 0.4952, 0.9986], ["Si", 0.1676, 0.8333, 0.0008], ["Si", 0.995, 0.9936, 0.0016], ["Si", 0.1656, 0.3288, 0.0005], ["Si", 0.3292, 0.6591, 0.999], ["Si", 0.3314, 0.1626, 0.0005], ["Si", 0.4986, 0.4956, 0.9994], ["Si", 0.6611, 0.8297, 0.0004], ["Si", 0.4996, 0.9967, 0.9994], ["Si", 0.6635, 0.3322, 0.9986], ["Si", 0.8351, 0.6669, 0.0004], ["Si", 0.8324, 0.166, 0.9995], ["C", 0.1637, 0.6627, 0.0128], ["C", 0.3351, 0.9988, 0.0142], ["C", 0.1635, 0.1613, 0.0138], ["C", 0.3322, 0.4956, 0.0139], ["C", 0.4954, 0.8283, 0.0135], ["C", 0.4979, 0.3298, 0.014], ["C", 0.666, 0.6648, 0.0132], ["C", 0.8295, 0.9978, 0.0139], ["C", 0.6662, 0.1662, 0.0129], ["C", 0.831, 0.4982, 0.0131], ["C", 0.9994, 0.831, 0.0149], ["C", 0.9992, 0.3311, 0.0135], ["Si", 0.166, 0.6655, 0.0554], ["Si", 0.3343, 0.0001, 0.0561], ["Si", 0.1662, 0.1657, 0.0561], ["Si", 0.3331, 0.4991, 0.0558], ["Si", 0.4988, 0.8322, 0.0558], ["Si", 0.4997, 0.3325, 0.0559], ["Si", 0.6664, 0.6662, 0.0558], ["Si", 0.8324, 0.9998, 0.0561], ["Si", 0.6666, 0.1668, 0.0555], ["Si", 0.8328, 0.4996, 0.0556], ["Si", 0.9998, 0.8328, 0.0565], ["Si", 0.9998, 0.3331, 0.0558], ["C", 0.1667, 0.5, 0.07], ["C", 0.3333, 0.8333, 0.07], ["C", 0.1667, 1.0, 0.07], ["C", 0.3333, 0.3333, 0.07], ["C", 0.5, 0.6667, 0.07], ["C", 0.5, 0.1667, 0.07], ["C", 0.6667, 0.5, 0.07], ["C", 0.8333, 0.8333, 0.07], ["C", 0.6667, 1.0, 0.07], ["C", 0.8333, 0.3333, 0.07], ["C", 0.0, 0.6667, 0.07], ["C", 0.0, 0.1667, 0.07], ["Si", 0.1667, 0.5, 0.1121], ["Si", 0.3333, 0.8333, 0.1121], ["Si", 0.1667, 1.0, 0.1121], ["Si", 0.3333, 0.3333, 0.1121], ["Si", 0.5, 0.6667, 0.1121], ["Si", 0.5, 0.1667, 0.1121], ["Si", 0.6667, 0.5, 0.1121], ["Si", 0.8333, 0.8333, 0.1121], ["Si", 0.6667, 1.0, 0.1121], ["Si", 0.8333, 0.3333, 0.1121], ["Si", 0.0, 0.6667, 0.1121], ["Si", 0.0, 0.1667, 0.1121], ["C", 0.1667, 0.6667, 0.1262], ["C", 0.3333, 0.0, 0.1262], ["C", 0.1667, 0.1667, 0.1262], ["C", 0.3333, 0.5, 0.1262], ["C", 0.5, 0.8333, 0.1262], ["C", 0.5, 0.3333, 0.1262], ["C", 0.6667, 0.6667, 0.1262], ["C", 0.8333, 0.0, 0.1262], ["C", 0.6667, 0.1667, 0.1262], ["C", 0.8333, 0.5, 0.1262], ["C", 0.0, 0.8333, 0.1262], ["C", 0.0, 0.3333, 0.1262], ["Si", 0.1667, 0.6667, 0.1682], ["Si", 0.3333, 0.0, 0.1682], ["Si", 0.1667, 0.1667, 0.1682], ["Si", 0.3333, 0.5, 0.1682], ["Si", 0.5, 0.8333, 0.1682], ["Si", 0.5, 0.3333, 0.1682], ["Si", 0.6667, 0.6667, 0.1682], ["Si", 0.8333, 0.0, 0.1682], ["Si", 0.6667, 0.1667, 0.1682], ["Si", 0.8333, 0.5, 0.1682], ["Si", 0.0, 0.8333, 0.1682], ["Si", 0.0, 0.3333, 0.1682], ["C", 1.0, 0.5, 0.1821], ["C", 0.1667, 0.8333, 0.1821], ["C", 0.0, 0.0, 0.1821], ["C", 0.1667, 0.3333, 0.1821], ["C", 0.3333, 0.6667, 0.1821], ["C", 0.3333, 0.1667, 0.1821], ["C", 0.5, 0.5, 0.1821], ["C", 0.6667, 0.8333, 0.1821], ["C", 0.5, 1.0, 0.1821], ["C", 0.6667, 0.3333, 0.1821], ["C", 0.8333, 0.6667, 0.1821], ["C", 0.8333, 0.1667, 0.1821], ["Si", 1.0, 0.5, 0.2242], ["Si", 0.1667, 0.8333, 0.2242], ["Si", 0.0, 0.0, 0.2242], ["Si", 0.1667, 0.3333, 0.2242], ["Si", 0.3333, 0.6667, 0.2242], ["Si", 0.3333, 0.1667, 0.2242], ["Si", 0.5, 0.5, 0.2242], ["Si", 0.6667, 0.8333, 0.2242], ["Si", 0.5, 1.0, 0.2242], ["Si", 0.6667, 0.3333, 0.2242], ["Si", 0.8333, 0.6667, 0.2242], ["Si", 0.8333, 0.1667, 0.2242], ["C", 0.1667, 0.6667, 0.2383], ["C", 0.3333, 0.0, 0.2383], ["C", 0.1667, 0.1667, 0.2383], ["C", 0.3333, 0.5, 0.2383], ["C", 0.5, 0.8333, 0.2383], ["C", 0.5, 0.3333, 0.2383], ["C", 0.6667, 0.6667, 0.2383], ["C", 0.8333, 0.0, 0.2383], ["C", 0.6667, 0.1667, 0.2383], ["C", 0.8333, 0.5, 0.2383], ["C", 0.0, 0.8333, 0.2383], ["C", 0.0, 0.3333, 0.2383], ["H", 0.1667, 0.6667, 0.2621], ["H", 0.3333, 0.0, 0.2621], ["H", 0.1667, 0.1667, 0.2621], ["H", 0.3333, 0.5, 0.2621], ["H", 0.5, 0.8333, 0.2621], ["H", 0.5, 0.3333, 0.2621], ["H", 0.6667, 0.6667, 0.2621], ["H", 0.8333, 0.0, 0.2621], ["H", 0.6667, 0.1667, 0.2621], ["H", 0.8333, 0.5, 0.2621], ["H", 0.0, 0.8333, 0.2621], ["H", 0.0, 0.3333, 0.2621], ["O", 0.2332, 0.3931, 0.8577], ["Al", 0.7686, 0.8223, 0.7808], ["O", 0.3252, 0.3515, 0.7009], ["Al", 0.3188, 0.1306, 0.8305], ["O", 0.0509, 0.1123, 0.7175], ["O", 0.8849, 0.8277, 0.6984], ["O", 0.8742, 0.509, 0.8083], ["O", 0.3369, 0.8622, 0.6939], ["O", 0.6786, 0.5239, 0.6966], ["O", 0.8337, 0.6507, 0.8531], ["O", 0.6452, 0.0506, 0.7122], ["O", 0.1717, 0.8502, 0.9652], ["O", 0.4374, 0.2993, 0.8493], ["O", 0.4192, 0.1105, 0.914], ["Al", 0.9719, 0.6947, 0.8243], ["O", 0.1614, 0.3161, 0.9636], ["O", 0.1382, 0.0945, 0.914], ["Hf", 0.1746, 0.1885, 0.6735], ["O", 0.2746, 0.7673, 0.7585], ["Al", 0.0363, 0.9407, 0.7202], ["O", 0.6647, 0.8346, 0.9632], ["O", 0.8616, 0.7383, 0.7977], ["O", 0.7297, 0.2079, 0.9132], ["O", 0.6073, 0.4018, 0.7959], ["O", 0.2322, 0.6235, 0.9024], ["Hf", 0.7863, 0.2671, 0.8131], ["Al", 0.0907, 0.6463, 0.8913], ["O", 0.0206, 0.6843, 0.6912], ["O", 0.3918, 0.7928, 0.8266], ["Hf", 0.4214, 0.7021, 0.7874], ["O", 0.8212, 0.1642, 0.6475], ["O", 0.7251, 0.6927, 0.7497], ["Al", 0.8489, 0.5138, 0.6693], ["O", 0.4996, 0.4846, 0.9633], ["O", 0.7104, 0.324, 0.8502], ["O", 0.1689, 0.1427, 0.8218], ["Hf", 0.5984, 0.8896, 0.8484], ["O", 0.3541, 0.0146, 0.8537], ["O", 0.3621, 0.0435, 0.7415], ["Al", 0.1797, 0.6837, 0.6703], ["O", 0.5658, 0.5724, 0.8643], ["O", 0.4941, 0.5165, 0.6467], ["O", 0.6516, 0.8231, 0.6456], ["O", 0.1705, 0.2929, 0.7645], ["O", 0.3193, 0.1803, 0.6473], ["O", 0.465, 0.3613, 0.7436], ["Hf", 0.7918, 0.5547, 0.7697], ["Al", 0.3919, 0.4167, 0.8722], ["Al", 0.321, 0.4016, 0.7411], ["O", 0.5109, 0.9939, 0.963], ["O", 0.0149, 0.5293, 0.6476], ["Al", 0.9106, 0.6592, 0.9281], ["O", 0.2021, 0.6119, 0.7069], ["O", 0.5601, 0.8648, 0.7556], ["O", 0.9182, 0.5183, 0.909], ["O", 0.5512, 0.706, 0.6984], ["O", 0.3238, 0.638, 0.963], ["O", 0.5984, 0.363, 0.8979], ["Al", 0.7055, 0.0516, 0.7498], ["O", 0.1585, 0.8201, 0.646], ["Hf", 0.42, 0.7671, 0.7211], ["O", 0.1028, 0.6975, 0.8538], ["Hf", 0.4934, 0.3288, 0.9356], ["Al", 0.0085, 0.828, 0.667], ["O", 0.0863, 0.8476, 0.7458], ["Hf", 0.5693, 0.1665, 0.8807], ["O", 0.8226, 0.9826, 0.9207], ["O", 0.1483, 0.8278, 0.8067], ["O", 0.7545, 0.8721, 0.8638], ["O", 0.1486, 0.3152, 0.6464], ["O", 0.9627, 0.5516, 0.7475], ["O", 0.6557, 0.1436, 0.7789], ["Al", 0.2621, 0.8388, 0.8371], ["Al", 0.7434, 0.7157, 0.8755], ["O", 0.8361, 0.1675, 0.962], ["Hf", 0.6747, 0.1676, 0.6745], ["Al", 0.885, 0.3615, 0.9314], ["Al", 0.8105, 0.8353, 0.9439], ["O", 0.3502, 0.5107, 0.8033], ["O", 0.6783, 0.0903, 0.8396], ["Al", 0.2423, 0.915, 0.7715], ["O", 0.6264, 0.7945, 0.8061], ["O", 0.0813, 0.7891, 0.9112], ["Al", 0.7099, 0.6937, 0.7095], ["O", 0.8473, 0.6901, 0.9631], ["O", 0.0165, 0.9896, 0.6473], ["Hf", 0.1751, 0.3268, 0.8169], ["O", 0.8499, 0.0005, 0.7645], ["O", 0.4998, 0.2038, 0.6946], ["O", 0.5513, 0.9521, 0.891], ["O", 0.9784, 0.4809, 0.9624], ["Hf", 0.2478, 0.4945, 0.9303], ["O", 0.3645, 0.0857, 0.7954], ["O", 0.3343, 0.672, 0.6481], ["Hf", 0.0139, 0.1521, 0.9337], ["Al", 0.112, 0.6922, 0.7287], ["Hf", 0.6504, 0.0086, 0.9318], ["Al", 0.5029, 0.6732, 0.6603], ["Hf", 0.2247, 0.986, 0.931], ["O", 0.7007, 0.3569, 0.6469], ["Al", 0.0015, 0.1684, 0.75], ["O", 0.7937, 0.7198, 0.9129], ["O", 0.1715, 0.9906, 0.6919], ["O", 0.8573, 0.67, 0.6469], ["Hf", 0.6514, 0.4632, 0.8389], ["O", 0.8347, 0.37, 0.6931], ["O", 0.5159, 0.031, 0.6469], ["Al", 0.8651, 0.3774, 0.7306], ["O", 0.3685, 0.4126, 0.9116], ["O", 0.3805, 0.5863, 0.7468], ["O", 0.8846, 0.2353, 0.7438], ["O", 0.7078, 0.3631, 0.7464], ["Al", 0.5069, 0.369, 0.703], ["O", 0.6575, 0.3374, 0.9618], ["O", 0.3296, 0.1608, 0.9635], ["O", 0.9722, 0.2864, 0.8124], ["Al", 0.351, 0.0283, 0.7016], ["O", 0.9774, 0.9801, 0.9643], ["O", 0.0327, 0.337, 0.9177], ["Hf", 0.5115, 0.2195, 0.7645]]}, "definitions": "The barrier for holes is the channel's valence edge less the insulator's, and that for electrons is the insulator's conduction edge less the channel's. By our own rule, the glass's valence edge passes over one filled level for every 20 anions, which in oxides usually puts it 0.2 to 0.7 eV under the highest, and with nitrogen can put it further. Its conduction edge passes over up to as many empty levels that are spread over fewer than ten atoms.", "run_times": ["r²SCAN and HSE06 on the channel's crystal (8 atoms): 8 s on 16 vCPUs (Intel Xeon).", "melt, quench and vibrations of the glass with PET-MAD, 6 runs (108 atoms): 1,012 to 2,528 s each on 4 vCPUs (AMD EPYC, Intel Xeon).", "r²SCAN relaxation of the glass in the DFT code, 6 runs (108 atoms): 90 to 277 s each on 16 vCPUs (AMD EPYC, Intel Xeon).", "levels of the glass in the DFT code, once with HSE06 and twice with dielectric-dependent PBE0, 6 runs (108 atoms): 257 to 540 s each on 16 vCPUs (AMD EPYC, Intel Xeon).", "melt and quench of the insulator on the channel with PET-MAD, 10 runs (288 atoms): 1,234 to 1,736 s each on 16 vCPUs (AMD EPYC).", "r²SCAN relaxation of the stack in the DFT code, 10 runs (384 atoms): 197 to 408 s each on 16 vCPUs (AMD EPYC, Intel Xeon)."]}